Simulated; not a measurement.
{"formula": "Mo2CrSi", "space_group": "Ama2", "property": "Bader charges", "method": {"name": "r²SCAN, with Bader's analysis of the density", "program": "our DFT code", "known_error": "In our tests on over 100 crystals, our DFT code's and VASP's mean charges of an element differed by 0.01 e in the median, and by about 0.3 e at most, in perchlorates, where our DFT code's match a calculation with all the electrons."}, "notes": ["Sites are numbered by element in the order of the structure's list, and are given only where an element's atoms differ by 0.05 e or more.", "A Bader charge is not an oxidation state: in a salt it's usually smaller, and in an alloy it also counts how the atoms share the space.", "Our own script averages the atoms' charges, and gives any maximum of the density on a bond between two like atoms of a non-metal or metalloid to those atoms.", "Electrons between the atoms, as in an electride, count as an atom's unless the density has a maximum there.", "The remaining notes are on the crystal's structure and ground state.", "r²SCAN puts the magnetic metals Cr, Fe and Co too low in energy beside many of their compounds, so one that has been made can seem unstable, most of all where that element is among its competing phases.", "r²SCAN can give a metal moments that are too large, or that the real one lacks, and can choose the wrong order."], "values": {"mean_charges_e": {"Mo": 0.1, "Cr": 0.49, "Si": -0.69}, "charges_of_unlike_sites_e": {"Mo1": 0.14, "Mo2": 0.06}, "mean_basin_volumes_Å3": {"Mo": 14.7, "Cr": 10.8, "Si": 14.6}}, "structure": {"cell": {"a": 4.852, "b": 6.714, "c": 6.725}, "sites": [["Mo", "4a", 0, 0, 0], ["Mo", "4b", 0.25, 0.1253, 0.3736], ["Cr", "4b", 0.25, 0.3769, 0.1216], ["Si", "4b", 0.25, 0.2435, 0.7496]], "relaxed_in": "r²SCAN", "starting_structure": "a calculated one from the Open Quantum Materials Database"}, "ground_state": {"method": "r²SCAN", "program": "our DFT code", "energy_above_hull_meV_per_atom": 64, "magnetic_order": "antiferromagnetic"}, "run_times": {"this_property": ["Our DFT code, r²SCAN single point with Bader charges (8 atoms, 810 k-points, spin-polarised): 87 s on 16 vCPUs (AMD EPYC)."]}}